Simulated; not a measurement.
{"property": "XPS core-level shifts at a defect", "host": "orthorhombic Si₂N₂O", "formula": "Si2N2O", "space_group": "Cmc2_1", "defect": "Cu on a site of Si", "symbol": "Cu_Si(-3)", "charge": -3, "series": ["Core-level shifts of the host's atoms around a guest on a site of Si in orthorhombic Si₂N₂O"], "method": "Every value is calculated by DFT, and not measured, in the plane-wave PAW program VASP 6.6.1. The cell has 160 sites, on a lattice from r²SCAN in our DFT code, with one mean-value k-point, a cutoff of 410 eV, a finer grid for the density than usual and the PAW files Cu, N, O and Si_GW. The start is the lowest state of this charge in an earlier search of many sites, shapes and spins, in r²SCAN and HSE06. Its relaxation is in the meta-GGA r²SCAN, as a closed shell. That state's bonds, charges and core levels are used to choose at most three atoms, within 5.5 Å of the defect. On that structure, r²SCAN, the screened hybrid HSE06 and the GGA PBEsol give each one's binding energy as the difference of two total energies (ΔSCF), without and with a whole core hole. Its electron leaves the cell, the valence electrons relax, and the atoms and the other core electrons are held. The hole has no spin, and there is no spin–orbit coupling. Such an energy holds a constant of the PAW file, so only its shift is given, from a reference in the same supercell. Our own code aligns each cell with the perfect one by its far atoms' core levels, and takes out the potential of a charged defect's images, as Kumagai and Oba's point charges (Phys. Rev. B 89, 195205) in the crystal's calculated static permittivity. Bader charges are from critic2, with the smooth valence density summed in the whole density's basins, so they can differ from all-electron ones. The warm-ups start from neutral atoms' density, which in a charged cell draws a harmless warning from VASP's mixer (BRMIX).", "definitions": "A positive shift is to a higher binding energy. It's that between two peaks of one sample, with one Fermi level, in the limit of few defects. A defect that moves the Fermi level also moves all the peaks together, which isn't counted. A charged defect's own potential is counted, with no screening by free carriers or by a nearby defect of the other sign. The initial-state part is from the Kohn–Sham core level in the ground state, and the screening part is the rest, which is negative where the electrons screen the hole better than at the reference. The final state is the one that an SCF with a closed shell reached, and there are no satellites, widths or intensities. Few atoms lie beside a dilute defect, so a shift doesn't show that its peak could be seen. A small v is a vacancy.", "lab_check": "This method missed its lab check, whose mark was a mean miss of 25%. On 36 shifts of a host's atom with one or two known bonds changed, r²SCAN's mean miss was 0.63 eV, or 56% of the measured shifts' mean size (59% in HSE06 and 52% in PBEsol). Of the 34 that were measured at 0.3 eV or more, it gave 33 the right sign and 1 almost no shift, but it gave the smaller shift of Si–H in silicon the wrong sign. All are lines of O, C, Si, Ge or As, so no metal's line was checked, and none was measured at a lone defect in a bulk crystal. They are of the same bond at a surface, at an interface or in a film, where its strain, screening and charge differ. Our shift was too large in 13 of the 14 where our defect was charged (mostly O–H), and too small in 15 of the 22 where it was neutral. On 6 shifts between two forms of a guest, mostly in heavily doped or implanted samples, r²SCAN's mean miss was 2.55 eV (89%), with every sign right. Most of that miss is from two shifts in SiO₂ between forms of opposite charge, which it made about 2.5 times too large.", "known_error": "In our tests in r²SCAN, a cell about twice as large moved 35 shifts at 16 charged defects by a mean 0.02 eV (1.5% of their mean size) and at most 0.08, and 12 shifts at 6 neutral ones by a mean 0.04 eV (6%) and at most 0.15, at a deep defect in silicon. A cutoff of 600 eV with harder PAW files for the light elements moved 20 shifts by a mean 0.01 eV (0.7%). Like atoms' core levels in the perfect cells differ by up to 0.04 eV, and mostly by under 0.01, so a shift of under 0.1 eV means little. Searching 47 defects again, with three times the random moves, found a state that was over 0.1 eV lower at 5 of their 154 stable charges (3%), all in oxides.", "notes": ["Cu's own line isn't given, as this defect is the reference for Cu's other forms in this crystal.", "In our tests on a few gas molecules, the frozen core of this PAW file for Si made Si 2p shifts about 10% larger than all-electron ΔSCF's in PySCF with bonds to F or Cl, and about 20% with bonds to O."], "lines": [{"line": "N 1s", "atom": "N3", "which": "the N whose bonds the defect changes most, or one of several such, which is on or near a site of its own, 2.0 Å from the nearest part of the defect", "neighbours_in_r²SCAN": "2 Si at 1.62 to 1.63 Å and 1 Cu at 1.95 Å", "Bader_charge_in_r²SCAN_e": -2.22, "against": "the line of N in the perfect crystal", "shift_eV": {"r²SCAN": -3.85, "HSE06": -3.93, "PBEsol": -3.7}, "agreement_between_methods": "The three methods agree on the sign. They span 0.23 eV, or 6% of their mean size.", "parts_in_r²SCAN_eV": {"initial_state": -3.66, "screening": -0.19}, "alignment_and_images_included_in_r²SCAN_eV": -1.61, "reference_sites_in_r²SCAN": [{"neighbours": "3 Si at 1.72 to 1.73 Å", "Bader_charge_e": -2.33}]}, {"line": "O 1s", "atom": "O5", "which": "the O whose bonds the defect changes most, or one of several such, which is on or near a site of its own, 2.0 Å from the nearest part of the defect", "neighbours_in_r²SCAN": "1 Si at 1.55 Å and 1 Cu at 2.03 Å", "Bader_charge_in_r²SCAN_e": -1.54, "against": "the line of O in the perfect crystal", "shift_eV": {"r²SCAN": -4.9, "HSE06": -4.96, "PBEsol": -4.7}, "agreement_between_methods": "The three methods agree on the sign. They span 0.26 eV, or 5% of their mean size.", "parts_in_r²SCAN_eV": {"initial_state": -4.32, "screening": -0.58}, "alignment_and_images_included_in_r²SCAN_eV": -1.6, "reference_sites_in_r²SCAN": [{"neighbours": "2 Si at 1.63 Å", "Bader_charge_e": -1.65}]}, {"line": "Si 2p", "atom": "Si12", "which": "of the Si at and around the defect, the one with the largest initial-state shift, which is on or near a site of its own, 3.1 Å from the nearest part of the defect", "neighbours_in_r²SCAN": "1 O at 1.55 Å and 3 N at 1.77 to 1.78 Å", "Bader_charge_in_r²SCAN_e": 3.11, "against": "the line of Si in the perfect crystal", "shift_eV": {"r²SCAN": -2.82, "HSE06": -2.83, "PBEsol": -2.76}, "agreement_between_methods": "The three methods agree on the sign. They span 0.07 eV, or 2% of their mean size.", "parts_in_r²SCAN_eV": {"initial_state": -2.74, "screening": -0.08}, "alignment_and_images_included_in_r²SCAN_eV": -1.55, "reference_sites_in_r²SCAN": [{"neighbours": "1 O at 1.63 Å and 3 N at 1.72 to 1.73 Å", "Bader_charge_e": 3.15}]}], "structure_in_r²SCAN": {"shape": "One Cu lies on a 4-fold site of Si, with 3 N at 1.93 to 2.01 Å and 1 O at 2.03 Å.", "largest_force_eV_per_Å": 0.02, "triplet_above_the_closed_shell_at_this_structure_and_k_point_eV": 3.15, "nearest_and_most_shifted_atoms": {"columns": "atom, x, y and z (Å from the defect's middle), Bader charge (e), and initial-state shift (eV; N 1s, O 1s and Si 2p) from its own site in the perfect crystal, or for one of the defect's own atoms from its reference", "rows": ["Cu1 0.000 0.000 0.000 +0.66 –", "N2 0.190 0.073 -1.921 -2.22 -3.57", "N3 0.252 1.726 0.882 -2.22 -3.66", "N4 1.225 -1.339 0.874 -2.22 -3.63", "O5 -1.791 -0.691 0.652 -1.54 -4.32", "Si6 -0.040 1.627 -2.367 +3.14 -2.53", "Si7 1.233 -1.104 -2.357 +3.15 -2.55", "Si8 -0.023 1.640 2.480 +3.14 -2.61", "Si9 1.242 2.743 0.090 +3.14 -2.50", "Si10 1.324 -1.112 2.484 +3.14 -2.55", "Si11 1.354 -2.763 0.081 +3.14 -2.52", "Si12 -3.139 -0.107 0.150 +3.11 -2.74", "N13 0.962 -2.660 -1.619 -2.34 -2.05", "N14 0.407 0.144 3.270 -2.33 -2.06", "O15 -1.603 2.107 -2.167 -1.66 -1.98", "N16 0.923 2.885 -1.616 -2.34 -1.88"]}, "primitive_cell_Å": ["0.0000 0.0000 4.8559", "4.4423 2.7505 0.0000", "-4.4423 2.7505 0.0000"], "supercell_matrix": [[-2, 2, 1], [-2, -2, -1], [0, -2, 1]], "nearest_image_Å": 13.5}, "run_times": ["r²SCAN relaxation in VASP, with core levels and a triplet's single point (160 atoms): 2,075 s on 16 vCPUs (AMD EPYC).", "r²SCAN relaxation of the perfect cell in VASP, with core levels (160 atoms): 454 s on 16 vCPUs (Intel Xeon).", "r²SCAN single point in VASP, and its Bader charges in critic2, 2 runs (160 atoms): 446 to 451 s each on 16 vCPUs (AMD EPYC, Intel Xeon).", "r²SCAN single points without a core hole and with each, in VASP, from a semilocal warm-up, 4 runs (160 atoms): 270 to 824 s each on 16 vCPUs (AMD EPYC, Intel Xeon).", "HSE06 single point without a core hole, in VASP, from a semilocal warm-up, 2 runs (160 atoms): 911 to 957 s each on 16 vCPUs (AMD EPYC).", "HSE06 single point with a core hole, in VASP, from a semilocal warm-up, 6 runs (160 atoms): 806 to 1,058 s each on 16 vCPUs (AMD EPYC, Intel Xeon).", "PBEsol single points without a core hole and with each, in VASP, from a semilocal warm-up, 4 runs (160 atoms): 203 to 598 s each on 16 vCPUs (AMD EPYC).", "PBEsol single point without a core hole, in VASP, from a semilocal warm-up (160 atoms): 82 s on 16 vCPUs (Intel Xeon)."]}